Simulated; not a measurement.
{"formula": "AgZnPS4", "space_group": "Pna2_1", "property": "elastic stiffness", "method": {"name": "r²SCAN, from the stresses under strains of about 1% with the atoms relaxed, at 0 K", "program": "dft", "known_error": "In our tests of r²SCAN on semiconductors and insulators without moments, the bulk modulus was typically 6% from the measured one (167 crystals), and the shear modulus 4%, mostly too high (57)."}, "notes": ["The constants are the independent ones, in Voigt's notation, with x along a and y in the plane of a and b.", "The first three moduli are a polycrystal's, as Hill's means of Reuss's and Voigt's bounds, and they give the sound speeds and the Debye temperature. The hydrostatic bulk modulus is a single crystal's, in the limit of zero pressure. The minimum conductivity is Cahill's estimate of what vibrations alone would carry in the same solid fully disordered, at high temperature, and isn't the crystal's.", "An elastically stable crystal can still have unstable vibrations.", "The remaining notes are on the crystal's structure and ground state.", "r²SCAN puts Cu's and Ag's filled d levels too high, so such a compound's gap is typically 0.6 to 1.1 eV too narrow, and can close."], "structure": {"cell": {"a": 12.589, "b": 7.609, "c": 6.117}, "sites": [["Ag", "4a", 0.0731, 0.2195, 0], ["Zn", "4a", 0.1589, 0.4846, 0.4966], ["P", "4a", 0.0952, 0.7314, 0.9945], ["S", "4a", 0.0624, 0.2326, 0.4133], ["S", "4a", 0.113, 0.7482, 0.3295], ["S", "4a", 0.168, 0.9465, 0.8549], ["S", "4a", 0.1696, 0.5099, 0.881]], "relaxed_in": "r²SCAN", "starting_structure": "a measured one from the Crystallography Open Database"}, "values": {"bulk_modulus_GPa": 41.4, "shear_modulus_GPa": 21.5, "young_modulus_GPa": 55.1, "poisson_ratio": 0.28, "elastically_stable": true, "elastic_constants_GPa": {"C11": 65.3, "C12": 31.0, "C13": 20.0, "C22": 69.6, "C23": 25.6, "C33": 85.6, "C44": 20.7, "C55": 17.5, "C66": 23.6}, "density_g_per_cm3": 3.77, "hydrostatic_bulk_modulus_GPa": 41.2, "bulk_modulus_bounds_GPa": [41.2, 41.5], "shear_modulus_bounds_GPa": [21.1, 22.0], "universal_anisotropy_index": 0.21, "bulk_over_shear_modulus": 1.92, "young_moduli_along_x_y_z_GPa": [50.5, 51.6, 74.7], "linear_compressibilities_along_x_y_z_per_TPa": [9.57, 7.45, 7.22], "longitudinal_sound_speed_km_per_s": 4.31, "transverse_sound_speed_km_per_s": 2.39, "mean_sound_speed_km_per_s": 2.66, "debye_temperature_K": 288, "minimum_lattice_thermal_conductivity_W_per_m_K": 0.67}, "measured": ["Measured: density 3.829 g/cm³ (orthorhombic, calculated from X-ray cell)."], "ground_state": {"method": "r²SCAN", "program": "dft", "energy_above_hull_meV_per_atom": 0, "magnetic_order": "none"}, "run_times": {"this_property": ["r²SCAN relaxation in a fixed cell for the elastic constants, 7 runs (28 atoms, 36 k-points): from 38 s (4 steps) to 81 s (6 steps) on 16 vCPUs (AMD EPYC), summing to 6.1 min."]}}